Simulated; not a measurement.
{"formula": "LiAlB2O5", "space_group": "C2/c", "property": "electronic permittivity and Born charges", "method": {"name": "HSE06 perturbation theory, with the ions held, on the structure from r²SCAN", "program": "dft", "known_error": "In our tests of HSE06 on 19 crystals without moments, the electronic permittivity was typically 2% from the measured one, and at worst 35% too low."}, "notes": ["The indices and the reflectance, at normal incidence, hold well below the gap and above the vibrations, and the polarisability is by Clausius and Mossotti's relation. A single permittivity is a mean over directions, and the single index and the reflectance follow from the mean electronic permittivity. The principal indices are listed lowest first, and the birefringence is their spread.", "Tensors have x along a and y in the plane of a and b, and a Born tensor is that of the atom at its site's listed position, with a row for each direction of the field. An element's sites are numbered in the structure's order.", "The structure's stability wasn't tested in HSE06.", "The remaining notes are on the crystal's structure and ground state.", "The gap in r²SCAN is typically 20 to 30% too narrow, by our tests."], "values": {"electronic_permittivity": 2.3, "refractive_index": 1.52, "principal_refractive_indices": [1.485, 1.507, 1.555], "birefringence": 0.07, "reflectance_below_the_gap": 0.042, "electronic_polarisability_Å3_per_formula_unit": 7.26, "electronic_permittivity_tensor": [[2.21, 0, 0.03], [0, 2.27, 0], [0.03, 0, 2.41]], "born_charges_e": [{"site": "Li1", "mean": 1.04, "tensor": [[0.93, 0, -0.12], [0, 0.88, 0], [-0.15, 0, 1.3]]}, {"site": "Li2", "mean": 1.1, "tensor": [[1.15, 0, 0.08], [0, 1.12, 0], [0.06, 0, 1.03]]}, {"site": "Al", "mean": 2.75, "tensor": [[2.53, 0.19, -0.16], [0.2, 2.7, 0.08], [0.09, 0.38, 3.03]]}, {"site": "B1", "mean": 2.05, "tensor": [[1.67, -0.9, 0.34], [-0.94, 1.76, -0.05], [0.25, -0.01, 2.73]]}, {"site": "B2", "mean": 2.1, "tensor": [[1.67, 1.01, 0.13], [0.97, 2.11, -0.24], [-0.01, -0.38, 2.51]]}, {"site": "O1", "mean": -1.66, "tensor": [[-1.54, -0.58, -0.46], [-0.6, -1.56, -0.46], [-0.49, -0.5, -1.87]]}, {"site": "O2", "mean": -1.56, "tensor": [[-1.19, 0.27, -0.15], [0.28, -1.17, -0.18], [-0.08, -0.22, -2.31]]}, {"site": "O3", "mean": -1.53, "tensor": [[-1.49, 0.92, -0.25], [0.92, -1.66, 0.21], [-0.21, 0.18, -1.43]]}, {"site": "O4", "mean": -1.56, "tensor": [[-1.15, 0.31, 0.09], [0.3, -1.4, -0.43], [0.11, -0.45, -2.11]]}, {"site": "O5", "mean": -1.68, "tensor": [[-1.52, -0.64, 0.47], [-0.61, -1.79, 0.46], [0.38, 0.43, -1.73]]}]}, "structure": {"cell": {"a": 9.903, "b": 10.067, "c": 9.334, "beta": 120.03}, "sites": [["Li", "4e", 0, 0.1201, 0.25], ["Li", "4e", 0, 0.6634, 0.25], ["Al", "8f", 0.1956, 0.3472, 0.1515], ["B", "8f", 0.0671, 0.1695, 0.5274], ["B", "8f", 0.2316, 0.4923, 0.9056], ["O", "8f", 0.0576, 0.2219, 0.1085], ["O", "8f", 0.1194, 0.2051, 0.686], ["O", "8f", 0.1409, 0.0707, 0.4827], ["O", "8f", 0.1569, 0.4832, 0.242], ["O", "8f", 0.1863, 0.3905, 0.9669]], "relaxed_in": "r²SCAN", "starting_structure": "a calculated one from the Materials Project"}, "ground_state": {"method": "r²SCAN", "program": "dft", "energy_above_hull_meV_per_atom": 18, "magnetic_order": "none"}, "run_times": {"this_property": ["HSE06 single point (36 atoms, 9 k-points): 16 s on 16 vCPUs (AMD EPYC).", "HSE06 DFPT permittivity and Born charges with their ground state (36 atoms, 9 k-points, further k-points of its own for the field's response): 80 s on 16 vCPUs (AMD EPYC).", "Together these used 26 vCPU-minutes."]}}